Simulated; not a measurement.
{"formula": "FrLiMoO4", "space_group": "F-43m", "property": "spin–orbit splittings at the band edges", "method": {"name": "r²SCAN with spin–orbit coupling", "program": "dft", "known_error": "In our tests on 11 semiconductors with no atom heavier than tellurium, r²SCAN's split-off energies were typically 5% under the measured ones (in Carrier and Wei, arXiv:cond-mat/0403409), while its gaps are usually too narrow, and its spin splittings have had only one test against measurement (Sakano et al., arXiv:1205.3005)."}, "notes": ["The bands, and so the gap, were made self-consistent with spin–orbit coupling, with no atom moved.", "Coordinates of k are in the reciprocal axes of the conventional cell.", "The remaining notes are on the crystal's structure and ground state.", "Nearly all the compounds of Fr from which the hull is built are copies of like elements' compounds, so a missing competing phase is likelier than usual.", "In our tests on oxides, the gap in r²SCAN with a U missed measured ones by 0.5 eV on average, and was about as often too wide as too narrow."], "values": {"r²SCAN_gap_without_the_coupling_eV": 4.89, "r²SCAN_gap_with_the_coupling_eV": 4.89, "valence_top_at": "Γ", "conduction_bottom_at": "near k = (1, 0.02, 0.02)", "valence_spin_splitting_meV": 0, "conduction_spin_splitting_meV": 4, "conduction_spin_splitting_coefficient_α_eV_Å": 0.08}, "structure": {"cell": {"a": 8.448}, "sites": [["Fr", "4a", 0, 0, 0], ["Li", "4c", 0.25, 0.25, 0.25], ["Mo", "4b", 0.5, 0.5, 0.5], ["O", "16e", 0.3794, 0.3794, 0.3794]], "relaxed_in": "r²SCAN+U (U = 2.7 eV on Mo)", "starting_structure": "a guess, made by putting other elements into another crystal's structure, with its cell estimated from like compounds, by learned potentials and a fit to DFT's volumes"}, "ground_state": {"method": "r²SCAN+U", "program": "dft", "energy_above_hull_meV_per_atom": 0, "magnetic_order": "none"}, "notes_on_the_results": {"notes": ["Without the coupling, neither edge is a threefold level that lies clear of the other bands, so no split-off energy is given.", "Spins at the valence edge: the band's two branches lie within 1 meV of each other. At Γ the level is fourfold, or nearly, so no one linear coefficient describes it.", "Spins at the conduction edge: the band's two branches lie 3.7 meV apart. The edge lies 0.022 Å⁻¹ from X, where time reversal makes them meet, and under 1 meV lower than the band there. Near X they part by 2αk, with a linear coefficient α of 0.08 eV Å across [1 0 0] and next to nothing along it. The spins turn the opposite way to k as k goes round the point, in Dresselhaus's pattern. Their component along any one axis makes up at most 50% of their squared length, with each direction of k weighted by its splitting squared. The points that are equivalent to it, or nearly, have other axes, and over them all the share is 33%. Rashba's pattern makes up 0% of the spins' squared length, with the same weights."]}, "run_times": {"this_property": ["r²SCAN single point, 2 runs (7 atoms): 6 s (4×4×4 k-mesh) and 12 s (7×7×7 k-mesh) on 4 vCPUs (Intel Xeon).", "r²SCAN single point with band energies, 3 runs (7 atoms, 4×4×4 k-mesh): from 9 s (bands at 21 k-points) to 15 s (bands at 34 k-points) on 4 vCPUs (Intel Xeon), summing to 33 s.", "r²SCAN+SOC single point with band energies (7 atoms, 4×4×4 k-mesh, with a search for the band edges over many further k-points): 36 s on 16 vCPUs (Intel Xeon).", "Together these used 13 vCPU-minutes."]}}